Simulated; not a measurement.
{"formula": "Zr5Ga3", "space_group": "P6_3/mcm", "property": "surface energy and work function", "of": {"face": "(1 0 -1 0)", "termination": "Ga, with Zr at 0.41 Å beneath it as cut"}, "method": {"name": "r²SCAN on a slab", "program": "dft", "known_error": "In our r²SCAN tests on four faces of Fe and Ni, work functions were 0.25 to 1.0 eV too low, and Fe's mean surface energy matched measurement; other magnets' are untested."}, "notes": ["The slab was started in the crystal's magnetic order, and no other was tried at the face.", "The surface stress is rough: in our test on one face of a metal, it went from 0.8 to 1.9 N/m with the mesh and the thickness.", "The cut breaks 25.7 Zr–Ga (2.88 to 2.95 Å) and 17.1 Zr–Zr (3.44 Å) bonds per nm², for the two new faces together.", "The slab is bare and stoichiometric. A learned potential (PET-OMat) chose its cut and starting positions, from which r²SCAN relaxed it. A reconstruction may have been missed, and no other thickness was tried."], "caution": "The crystal's structure or ground state is in some doubt; see the notes after the results.", "structure": {"cell": {"a": 8.091, "c": 5.768}, "sites": [["Zr", "4d", "1/3", "2/3", 0], ["Zr", "6g", 0.2429, 0, 0.25], ["Ga", "6g", 0.6079, 0, 0.25]], "relaxed_in": "r²SCAN", "starting_structure": "a calculated one from the Materials Project", "slab": {"atoms": 32, "thickness_A": 14.0, "surface_cell": {"a": 5.77, "b": 8.09, "gamma": 90.0}}}, "values": {"surface_energy_J_per_m2": 1.88, "work_function_eV": 4.65, "tensile_surface_stress_averaged_over_directions_N_per_m": 2.8, "outer_atoms_move_out_from_slab_middle_A": {"Ga": -0.01}}, "ground_state": {"method": "r²SCAN", "program": "dft", "energy_above_hull_meV_per_atom": 4, "magnetic_order": "ferromagnetic"}, "notes_on_the_results": {"notes": ["The remaining notes are on the crystal's structure and ground state.", "Learned potentials relaxed some other structures of this formula and put them higher, and DFT didn't calculate them, so one may still be lower.", "DFT often gives a metal weak moments that the real one lacks, so this one's may not be real."]}, "run_times": {"this_property": ["The learned potential PET-OMat, first guess at the structure, which DFT may not use (16 atoms): 9 s on 4 vCPUs (AMD EPYC).", "The learned potential PET-OMat, screening and relaxations of candidate slabs, 4 runs (at most 96 atoms): from 54 s (1 face) to 6.1 min (12 faces) on 16 vCPUs (AMD EPYC), summing to 9.8 min.", "r²SCAN relaxation in a fixed cell, 5 runs (spin-polarised, cell with vacuum): from 63 s (32 atoms, 25 k-points, 5 steps) to 7.7 min (48 atoms, 20 k-points, 6 steps) on 16 vCPUs (AMD EPYC), summing to 18 min.", "r²SCAN single point, 9 runs (spin-polarised): from 24 s (16 atoms, 588 k-points) to 14 min (48 atoms, 42 k-points, cell with vacuum) on 16 vCPUs (AMD EPYC), summing to 33 min.", "Together these used 16 vCPU-hours.", "These runs were for 5 cuts of its faces together."]}}